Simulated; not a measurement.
{"formula": "BaCr6S8", "space_group": "R-3", "property": "Bader charges", "method": {"name": "r²SCAN, with Bader's analysis of the density", "program": "our DFT code", "known_error": "In our tests on over 100 crystals, our DFT code's and VASP's mean charges of an element differed by 0.01 e in the median, and by about 0.3 e at most, in perchlorates, where our DFT code's match a calculation with all the electrons."}, "notes": ["Sites are numbered by element in the order of the structure's list, and are given only where an element's atoms differ by 0.05 e or more.", "A range is over the atoms of one site, which the magnetic order or its distortion makes unlike.", "A Bader charge is not an oxidation state: in a salt it's usually smaller, and in an alloy it also counts how the atoms share the space.", "Our own script averages the atoms' charges, and gives any maximum of the density on a bond between two like atoms of a non-metal or metalloid to those atoms.", "The remaining notes are on the crystal's structure and ground state.", "r²SCAN can choose the wrong magnetic order, or give one to a crystal that really has none.", "r²SCAN puts the magnetic metals Cr, Fe and Co too low in energy beside many of their compounds, so this crystal's energy above the hull may be too high."], "caution": "The crystal's structure or ground state is in some doubt; see the notes after the results.", "structure": {"cell": {"a": 9.369, "c": 11.581}, "sites": [["Ba", "3a", 0, 0, 0], ["Cr", "18f", 0.0158, 0.1919, 0.3963], ["S", "6c", 0, 0, 0.2623], ["S", "18f", 0.0278, 0.3073, 0.584]], "relaxed_in": "r²SCAN", "starting_structure": "a calculated one from the Alexandria database"}, "values": {"mean_charges_e": {"Ba": 1.55, "Cr": 1.2, "S": -1.09}, "charges_of_unlike_sites_e": {"Cr": {"from": 1.14, "to": 1.24}, "S1": -1.01, "S2": -1.12}, "mean_basin_volumes_Å3": {"Ba": 26.3, "Cr": 10.8, "S": 25.3}}, "ground_state": {"method": "r²SCAN", "program": "our DFT code", "energy_above_hull_meV_per_atom": 16, "magnetic_order": "antiferromagnetic"}, "notes_on_the_results": {"notes": ["The remaining notes are on the crystal's structure and ground state.", "In its magnetic order, a distortion strains the crystal by up to 0.8% and shifts atoms by up to 0.06 Å, which is averaged out in the structure that is given.", "Calculated moments can open a gap as narrow as this crystal's in one that is really a metal, as r²SCAN's do in TaSe₂, though a real gap may also be wider."]}, "run_times": {"this_property": ["Our DFT code, r²SCAN single point with Bader charges (30 atoms, 210 k-points, spin-polarised): 3.0 min on 16 vCPUs (AMD EPYC)."]}}